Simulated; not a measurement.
{"series": "Knocking atoms off bare Al(111), then modified (added O: 18 in the cell, or 21.8 per nm²), along the normal", "what_changes": "the kicked atoms", "about": "These values are gathered from the members' own records, and the series may have further members that aren't given here. A pair of members is compared in the methods that have both. The methods disagree on it if two put it in opposite orders, each by more than any stated margin, and it's otherwise too close to tell if one is within that margin. Signs are counted likewise. A percentage is null where the mean size is within the margin. Agreement between methods doesn't show that they're right.", "quantities": [{"quantity": "the least kick that takes it off, in eV", "methods_and_checks": ["Molecular dynamics in r²SCAN in VASP, on few k-points, with each threshold found to within 3%. Where surfaces are compared, each has one site, chosen for its few bonds to the host, and beside a foreign atom if any is. It needn't be the easiest site. A group's atoms all get the same velocity, and the threshold for a recoil of just one of them could be quite different. A sample was searched again in other functionals. Three thresholds in r²SCAN were checked against electron-beam damage. A threshold's largest part is the energy to free an atom, which was checked by 24 elements' cohesive energies, without zero-point or spin–orbit terms. In r²SCAN those are a mean of 0.36 eV (6%) off, and the differences between elements 0.51 eV (25%), of which 94% have the right sign. The three thresholds meet the marks that were set beforehand, but those differences miss theirs, of 20%, so a comparison between elemental solids is rough."], "members": [{"member": "AlO from atom 37, with 9 bonds to Al and O", "r²SCAN": 14.6}, {"member": "O from atom 77, with 3 bonds to Al", "r²SCAN": 11.8}]}, {"quantity": "the frozen removal energy, in eV", "methods_and_checks": ["In VASP, on few k-points. The energy to take the kicked atoms far away with every atom frozen, theirs and the slab's, as single points on the r²SCAN structure. The slab and the free atoms are each neutral, and each the lowest that a few starting spins led to. The other methods start from r²SCAN's electronic states, and only rVV10 has long-range dispersion. Nothing relaxes, so it's more than a desorption energy. It can't be measured."], "members": [{"member": "AlO from atom 37, with 9 bonds to Al and O", "r²SCAN": 13.48, "r²SCAN+rVV10": 13.74, "PBEsol": 12.68, "RPBE": 11.07}, {"member": "O from atom 77, with 3 bonds to Al", "r²SCAN": 9.56, "r²SCAN+rVV10": 9.63, "PBEsol": 9.68, "RPBE": 8.75}], "agreement": {"margin": 0.1, "all methods": {"on_each_member's_sign": {"agree": 2, "disagree": 0}, "on_each_pair's_order": {"agree": 1, "disagree": 0}}, "r²SCAN+rVV10 against r²SCAN": {"on_each_member's_sign": {"agree": 2, "disagree": 0}, "on_each_pair's_order": {"agree": 1, "disagree": 0}, "mean_difference": 0.165, "mean_absolute_difference_as_percent_of_the_mean_size": 1.4, "mean_absolute_difference_in_changes_between_members_as_percent_of_their_mean_size": 4.8}, "PBEsol against r²SCAN": {"on_each_member's_sign": {"agree": 2, "disagree": 0}, "on_each_pair's_order": {"agree": 1, "disagree": 0}, "mean_difference": -0.34, "mean_absolute_difference_as_percent_of_the_mean_size": 4.0, "mean_absolute_difference_in_changes_between_members_as_percent_of_their_mean_size": 23.5}, "RPBE against r²SCAN": {"on_each_member's_sign": {"agree": 2, "disagree": 0}, "on_each_pair's_order": {"agree": 1, "disagree": 0}, "mean_difference": -1.61, "mean_absolute_difference_as_percent_of_the_mean_size": 14.0, "mean_absolute_difference_in_changes_between_members_as_percent_of_their_mean_size": 40.8}}}]}